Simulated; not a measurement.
{"formula": "Ba3CoSn2O9", "space_group": "P-3m1", "property": "lattice thermal conductivity", "of": {"temperature_K": 300}, "method": {"name": "the phonons' Boltzmann equation with three-phonon, four-phonon and isotope scattering but none by spins, and wave-like tunnelling between branches, on forces from r²SCAN+U", "program": "The DFT code, phono3py 4.13 and FourPhonon 1.3, with our own scripts for the force constants", "known_error": "Our test against measurement left out runs that failed such a check."}, "notes": ["The crystal is taken as perfectly ordered, and any mixing of its elements on one kind of site, as in a solid solution, would usually lower the conductivity, and greatly if their masses differ widely.", "An element's sites are numbered in the order in which the structure lists them.", "Wavevectors q are in the reciprocal axes of the conventional cell.", "The values leave out spin–orbit coupling.", "The remaining notes are on the crystal's structure and ground state.", "In our tests on oxides, the gap in r²SCAN with a U missed measured ones by 0.5 eV on average, and was about as often too wide as too narrow.", "r²SCAN+U can choose the wrong magnetic order, or give one to a crystal that really has none."], "caution": "Some of these results are doubtful; see the notes after them.", "structure": {"cell": {"a": 5.767, "c": 7.069}, "sites": [["Ba", "1a", 0, 0, 0], ["Ba", "2d", "1/3", "2/3", 0.3385], ["Co", "1b", 0, 0, 0.5], ["Sn", "2d", "1/3", "2/3", 0.8301], ["O", "3e", 0.5, 0, 0], ["O", "6i", 0.1628, 0.8372, 0.6615]], "relaxed_in": "r²SCAN+U (U = 2.3 eV on Co)", "starting_structure": "a calculated one from the Alexandria database"}, "values": {"conductivity_W_per_m_K": null}, "ground_state": {"method": "r²SCAN+U", "program": "dft", "energy_above_hull_meV_per_atom": 93, "magnetic_order": "antiferromagnetic", "kind_of_order_is_decided_in_this_method": false}, "notes_on_the_results": {"notes": ["The conductivity isn't settled, since the fitted force constants miss the cubic forces by 40.6%, where the limit is 25%. That is a failure of the fit, which in a magnet or a metal can come of the electrons changing their state as the atoms move.", "The solution itself came to 3.19 W/(m K), as a mean over directions. That and the figures below may be far off, and count as no values. The force constants were fitted to the forces in 44 randomly displaced supercells, with Born charges found by perturbation theory with PBEsol+U, on the crystal as relaxed in that, with a U of 3.32 eV on Co.", "By direction, the solution came to 3.28 W/(m K) in the plane of a and b, and 3.00 along c.", "The forces are those of the antiferromagnetic state that was calculated, at 0 K. Its spins then have less symmetry than the crystal, so the fit averages the force constants over their domains, and misses the harmonic forces by 3.6%. Heat that the spins carry is left out, and so is their scattering of phonons. That scattering would lower the lattice's part, above all where the spins are disordered. In our test at 300 K, MnF₂, MnO and MnTe, and NiO and Fe₂O₃ with a U, came out at 0.7 to 1.4 times their measured conductivities, but Cr₂O₃ at 3.4 times.", "The heat capacity is 2.57 MJ/(m³ K). In displacements as large as classical thermal motion's, the cubic forces are 19% of the harmonic ones. The strongest bonds set that figure, which says little of a loosely held atom. Over all the modes, most of which carry little heat, the phonons' widths are on average 4.0% of their frequencies. Four-phonon collisions make 10% of the scattering of those that carry the heat.", "Half of the heat is carried by phonons below 83 cm⁻¹, and nine tenths below 295, in a spectrum that reaches 750. Half is carried by free paths of over 4.5 nm, in modes that hold 2.2% of the heat capacity. Half is carried by phonons that are faster than 2.7 km/s, and half by those that live longer than 2.6 ps. These medians follow whichever modes still carry the heat, so more scattering can raise them.", "By frequency, in steps of 50 cm⁻¹ from zero, the shares of the heat are 32, 22, 10, 13, 8, 6, 4 and 1%, with 4% above 400. By branch, counted from the lowest at each wavevector, the first 6 carry 12, 19, 20, 2, 2 and 1%, and the other 39 together 44%.", "These are the 8 modes with the largest shares of the heat on this mesh of 567 wavevectors, each with its number of equivalent wavevectors, its frequency, speed and lifetime, and their joint share: branch 3 at q = (1/9, 0, 0), ×6, 46 cm⁻¹, 6.0 km/s, 14 ps, 8.3%; branch 3 at q = (0, 0, 1/7), ×2, 42 cm⁻¹, 6.1 km/s, 20 ps, 3.8%; branch 2 at q = (0, 1/9, 1/7), ×6, 36 cm⁻¹, 3.3 km/s, 22 ps, 3.4%; branch 3 at q = (1/9, 0, 1/7), ×6, 61 cm⁻¹, 5.5 km/s, 7.3 ps, 3.0%; branch 1 at q = (0, 1/9, 1/7), ×6, 36 cm⁻¹, 3.4 km/s, 20 ps, 3.0%; branch 2 at q = (1/9, 0, 0), ×6, 26 cm⁻¹, 3.4 km/s, 16 ps, 2.9%; branch 2 at q = (1/9, 0, 1/7), ×6, 35 cm⁻¹, 3.2 km/s, 13 ps, 1.9%; branch 1 at q = (1/9, 0, 0), ×6, 25 cm⁻¹, 3.3 km/s, 11 ps, 1.9%. The modes nearest Γ also stand for the longer waves that the mesh misses, so their shares, and those of the lowest frequencies, depend on the mesh.", "It would be 9% higher without four-phonon scattering, the same with one isotope of each element, and 1% higher by relaxation times. Tunnelling between modes gives 22% of it, or 0.71 W/(m K), which is left out of the shares of the heat above. Our own correction for the longest sound waves, which phono3py's mesh samples poorly, gives 10% of the conductivity. In grains of 100 nm, whose walls scatter every phonon, it is 2.75 W/(m K), or 86% as much. That includes 0.72 W/(m K) of tunnelling, which was calculated again with the walls' scattering added to the modes' widths. Of the heat in those grains, tunnelling aside, half is carried below 119 cm⁻¹ and nine tenths below 310, and the lowest three branches carry 42%. With tunnelling, the conductivity within such a grain is 2.84 W/(m K) along a, 2.84 along b and 2.56 along c. Tunnelling isn't calculated again for the mean values without four-phonon scattering and with one isotope of each element, but is held at 0.71 W/(m K).", "By the fitted force constants, the lowest optical mode at Γ is 84 cm⁻¹, moving the atoms mostly along c, with 86% of its kinetic energy on Ba (73% on Ba1 and 14% on Ba2); and the lowest mode of the waves that double the cell, at A, is 60 cm⁻¹, moving the atoms mostly perpendicular to c, with 56% of its kinetic energy on Ba (34% on Ba1 and 22% on Ba2), 26% on Sn and 18% on O (11% on O1). A mode can be low because its atoms are heavy, so these shares needn't show which atom is held most loosely.", "At 300 K its phonons are strongly damped. Heat then also shifts their frequencies, which is left out, and can change the value by a third or more.", "A separate calculation of its harmonic spectrum, by frozen waves, found no imaginary mode at its own wavevectors.", "The remaining notes are on the crystal's structure and ground state.", "A non-collinear magnetic order, of which none was calculated, is likely to be lower."]}, "run_times": {"this_property": ["Drawing of randomly displaced supercells: 3 s on 4 vCPUs (AMD EPYC).", "r²SCAN+U single point, 48 runs (spin-polarised): from 52 s (90 atoms, 2×2×2 k-mesh) to 16 min (150 atoms, 2×2×2 k-mesh) on 16 vCPUs, summing to 2.9 h.", "PBEsol+U single point, 2 runs (30 atoms, 24 k-points, spin-polarised): 19 to 22 s each on 4 vCPUs (AMD EPYC).", "PBEsol+U single point, 2 runs (30 atoms, spin-polarised): 35 s (128 k-points) and 48 s (96 k-points) on 16 vCPUs.", "PBEsol+U search for the lowest filling of the orbitals (30 atoms, 8 k-points, spin-polarised, light settings): 12 s on 4 vCPUs (AMD EPYC).", "PBEsol+U relaxation (30 atoms, 48 k-points, spin-polarised, 5 steps): 21 s on 16 vCPUs (Intel Xeon).", "PBEsol+U single point with band energies, 3 runs (30 atoms, 96 k-points, spin-polarised): from 26 s (bands at 10 k-points) to 61 s (bands at 118 k-points) on 16 vCPUs, summing to 2.0 min.", "PBEsol+U DFPT permittivity and Born charges with their ground state (30 atoms, 96 k-points, further k-points of its own for the field's response, spin-polarised): 12 min on 16 vCPUs (AMD EPYC).", "phono3py and FourPhonon, phonon Boltzmann transport with three-phonon scattering and randomly sampled four-phonon processes, after a fit of force constants to given forces (15 atoms, 567 three-phonon q-points): 4.8 min on 16 vCPUs (AMD EPYC).", "Together these used 52 vCPU-hours."]}}